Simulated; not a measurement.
{"formula": "Zr2RhSi", "space_group": "Pmc2_1", "property": "electric field gradients and quadrupole couplings", "method": {"name": "r²SCAN", "program": "dft", "known_error": "In our tests on 74 crystals, 83 quadrupole couplings of various elements lay typically 10% from the measured ones, and within 25% four times in five, though small ones can be far off."}, "notes": ["The gradients are for atoms at rest. Vzz is the tensor's principal value of largest size. A coupling is the size of eQVzz/h, for the isotope's tabulated quadrupole moment Q (Stone, IAEA, INDC(NDS)-0833, 2021). A site's number counts its element's sites in the structure's order."], "caution": "Some of these results are doubtful; see the notes after them.", "structure": {"cell": {"a": 3.938, "b": 5.427, "c": 6.86}, "sites": [["Zr", "2a", 0, 0.1209, 0], ["Zr", "2b", 0.5, 0.3833, 0.3515], ["Rh", "2a", 0, 0.391, 0.6278], ["Si", "2b", 0.5, 0.1097, 0.7177]], "relaxed_in": "r²SCAN", "starting_structure": "a calculated one from the Open Quantum Materials Database"}, "values": {"sites": {"Zr1": {"Vzz_1e21_V_per_m2": -3.79, "asymmetry": 0.82, "Vzz_axis": "at 70° to its shortest bond (to Si)", "isotope": "91Zr", "quadrupole_coupling_size_MHz": 16.1, "highest_NQR_line_MHz": 4.4}, "Zr2": {"Vzz_1e21_V_per_m2": -1.54, "asymmetry": 0.45, "Vzz_axis": "along a", "isotope": "91Zr", "quadrupole_coupling_size_MHz": 6.56, "highest_NQR_line_MHz": 1.9}, "Rh": {"Vzz_1e21_V_per_m2": 9.17, "asymmetry": 0.29}, "Si": {"Vzz_1e21_V_per_m2": 0.7, "asymmetry": 0.45}}}, "ground_state": {"method": "r²SCAN", "program": "dft", "energy_above_hull_meV_per_atom": 82, "magnetic_order": "none"}, "notes_on_the_results": {"notes": ["At Rh and Si, a coarser mesh of k-points may change the gradient by up to a quarter, or by 0.04 × 10²¹ V/m² where it is small.", "Where the asymmetry is near 1, Vzz's sign and axis say little."]}, "run_times": {"this_property": ["r²SCAN single point with electric field gradients, 2 runs (8 atoms): 26 s (1,260 k-points) and 69 s (2,640 k-points) on 16 vCPUs (Intel Xeon)."]}}